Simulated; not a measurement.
{"film": "amorphous In–Ga–Zn oxide (In:Ga:Zn = 2:1:1)", "defect": "one added H", "method": "Plane-wave PAW DFT in VASP 6.6.1, with the potentials In_d, Ga_d_GW, Zn, O and H, at 450 eV, in a periodic amorphous cell of about 72 metal atoms, made self-consistent at the one k-point (¼, ¼, ¼). Each run begins with a rough one in PBEsol, which in a charged cell gives a BRMIX warning, as it starts from neutral atoms. Every run is a single point at a structure that r²SCAN relaxed in our DFT code, in a cell that a learned potential had quenched. A defect's structure is a minimum from a search about one site. It needn't be the lowest there, nor its charge the stable one. The cell has one defect for about 100 O, and a uniform background cancels any charge. Its O are matched to the perfect film's by the least movement, which also names any vacant site, and a distance from the defect is from the nearest of that site and its H. r²SCAN and LAK are meta-GGAs, and HSE06 is a screened hybrid. A quadrupole coupling, as NMR sees it, is C_Q = eQV_zz/h, where V_zz is the largest principal value in size of the electric field gradient at the nucleus, with the atoms at rest and no spin. η is that tensor's asymmetry, from 0 to 1, and near 1 the sign of C_Q means little. Q is 2.85783 for ²H, −25.58 for ¹⁷O, 772 for ¹¹⁵In, 107 for ⁷¹Ga and 122 for ⁶⁷Zn, in mb (Pyykkö, Mol. Phys. 116, 1328, 2018), the last good to 8%. The cores are frozen, so their polarisation is left out. The atoms described are any H, any hydroxyl's O, the nearest metal to any H on metal and, where electrons are trapped, the nearby metal or pair of metals whose spheres gain most s electrons in r²SCAN. Beside an H, those must also match the metals that hold the electrons in our DFT code. If that leaves no O or no metal, the most changed one is added, which is that within 4 Å whose 1s level the defect moves most, up or down. In, Ga and Zn count as bonded to O within 2.65, 2.35 and 2.5 Å, and to H within 2.45, 2.2 and 2.25, and H to O within 1.3.", "film's_making": "The film is modelled by 8 cubic, periodic and stoichiometric cells of 171 atoms, with no surface and no hydrogen of their own. A learned potential cooled each from a melt, at 10 K/ps from 1,900 to 700 K, at no pressure. r²SCAN relaxed the cells to zero pressure, though a cube keeps a shear stress of about 1 GPa, and aged them: it put a vacancy (neutral, and +2) or a proton at each O, or a hydride beside each metal atom, relaxed, undid that and relaxed again, and kept any form that was over 0.04 eV lower with no O–O or metal–metal bond. A wider search can still find lower ones. A sputtered or ALD film isn't made so, and its structure may differ.", "known_errors": "Against PySCF's r²SCAN with all electrons in 11 small molecules, the gradients at In, Ga and Zn were on average 10 to 12% too small with the usual potentials, and 2 to 4% with semicore ones, which free the next s and p shells. With either they were about 4% too small at O, and 3% too large at H. In four cells of amorphous InGaZnO₄, semicore potentials raised In's by 10%, Ga's by 9% and Zn's by 4%. No value here is corrected for that. In five defects' cells with the usual potentials, a cutoff of 600 eV or four k-points moved an element's in r²SCAN by under 1% on average. No larger cell was tried, and no second code has repeated a film.", "lab_check": "Against seven measured couplings of Zn, Ga and O in crystalline oxides and hydroxides, r²SCAN's median miss was 20%, which misses our bar of 15%, LAK's 20% and HSE06's 18%. r²SCAN's were 20 to 26% too small at three Ga, 43% at the one Zn, and up to 17% too large at three O. With semicore potentials, which we tried afterwards, its median miss was 18%. We found none at In or H, or in a film.", "series": "Quadrupole couplings: added H atoms in amorphous In–Ga–Zn oxide (In:Ga:Zn = 2:1:1)", "cell": {"name": "cell 4, site 151", "atoms_with_no_defect": "In36 Ga18 Zn18 O99", "side_Å": 13.0, "film's_density_g/cm³": 6.1}, "charge": "−1", "hydrogen_is": "H on metal", "atoms_within_4_Å_of_the_defect_or_described_below,_by_their_numbers_in_this_cell,_xyz_in_Å": "H 171: 0.00 0.00 0.00; Zn 58: 0.35 1.63 0.43; Zn 64: -1.37 -0.51 1.07; In 6: 0.93 -0.31 -1.82; O 157: 0.03 1.74 -1.70; O 162: 1.79 -1.67 -0.42; O 113: -1.08 -2.32 0.01; O 150: -1.20 1.41 1.78; O 151: 1.78 1.08 1.64; O 165: -2.64 -0.03 -0.61; O 95: 0.01 -1.38 2.56; O 81: -0.89 -0.99 -2.82; In 3: 0.73 -2.91 0.91; O 102: 2.88 0.50 -1.28; In 12: -2.13 1.51 -1.95; Ga 40: 1.44 -0.27 2.96; Ga 39: 3.26 -0.59 0.27; In 31: -2.29 -1.99 -1.67; O 112: 0.66 3.59 0.69; O 145: 2.87 -1.18 2.05; O 103: -3.13 -1.53 1.63; Zn 70: -2.83 2.33 1.23; O 91: -2.31 3.18 -0.46", "about_this_form": ["This form came from a search for H on metal, which usually isn't the lowest at this charge: in r²SCAN a hydroxyl beside a metal–metal bond is often lower."], "nuclei": [{"nucleus": "²H of atom 171", "is": "an H on metal", "neighbours_(and_how_many_O_each_metal_has)": "Zn at 1.72 Å (4 O), Zn at 1.81 Å (5 O), In at 2.07 Å (5 O); nearest O at 2.43 and 2.49 Å", "C_Q_MHz": {"r²SCAN": -0.041, "LAK": -0.042, "HSE06": -0.043}, "η": {"r²SCAN": 0.18, "LAK": 0.18, "HSE06": 0.19}}, {"nucleus": "¹⁷O of atom 150", "is": "the most changed O within 4 Å", "neighbours_(and_how_many_O_each_metal_has)": "Ga at 1.85 Å (4 O), Zn at 1.95 Å (4 O), Zn at 2.05 Å (5 O), Zn at 2.07 Å (4 O)", "from_the_defect_Å": 2.57, "in_the_perfect_film": "Ga at 1.89 Å (4 O), Zn at 1.98 Å (5 O), Zn at 2.00 Å (4 O), Zn at 2.04 Å (4 O)", "moved_from_there_Å": 0.14, "in_the_perfect_film_in_r²SCAN": {"C_Q_MHz": -2.99, "η": 0.3}, "C_Q_MHz": {"r²SCAN": -2.4, "LAK": -2.28, "HSE06": -2.55}, "η": {"r²SCAN": 0.91, "LAK": 0.91, "HSE06": 0.9}}, {"nucleus": "⁶⁷Zn of atom 58", "is": "the nearest metal to an H on metal", "neighbours": "O at 1.96, 2.00, 2.07 and 2.16 Å; H at 1.72 Å; nearest metal Zn at 2.81 Å", "from_the_defect_Å": 1.72, "in_the_perfect_film": "O at 1.92, 1.95, 2.00 and 2.04 Å; nearest metal Ga at 3.03 Å", "moved_from_there_Å": 0.09, "in_the_perfect_film_in_r²SCAN": {"C_Q_MHz": -19.2, "η": 0.09}, "C_Q_MHz": {"r²SCAN": 16.8, "LAK": 17.5, "HSE06": 17.5}, "η": {"r²SCAN": 0.54, "LAK": 0.58, "HSE06": 0.59}}], "other_atoms_within_4_Å": {"columns": "the atom (and its neighbours), its distance from the defect in Å, C_Q in MHz in the perfect film in r²SCAN, the same here in r²SCAN, LAK and HSE06, and η here in r²SCAN", "rows": ["Zn 64 (5 O and 1 H, was 5 O) 1.81 -19.3 -10.4 -10.5 -10.5 0.33", "In 6 (5 O and 1 H, was 6 O) 2.07 -188 -169 -167 -179 0.84", "O 157 (In2Zn2) 2.43 1.29 1.63 1.56 1.87 0.26", "O 162 (In2Ga) 2.49 4.62 4.49 4.28 4.74 0.36", "O 113 (In2Zn2) 2.56 -2.64 -3.44 -3.19 -3.72 0.31", "O 151 (Ga2Zn) 2.66 4.51 5.35 5.14 5.45 0.18", "O 165 (In3Zn) 2.71 -2.65 -3.04 -2.86 -3.23 0.47", "O 95 (In2GaZn) 2.91 -2.14 2.31 2.18 2.45 0.56", "O 81 (In3) 3.12 4.04 3.51 3.10 3.85 0.17", "In 3 (6 O) 3.14 -156 142 140 149 0.93", "O 102 (InGa2) 3.19 4.17 4.98 4.65 5.21 0.51", "In 12 (5 O) 3.26 356 341 338 358 0.57", "Ga 40 (5 O) 3.30 24.0 17.3 17.3 17.7 0.15", "Ga 39 (5 O) 3.32 11.5 10.8 11.0 11.1 0.64", "In 31 (5 O) 3.46 -128 -149 -146 -157 0.79", "O 112 (Ga2Zn2) 3.71 -2.77 -2.73 -2.63 -2.79 0.92", "O 145 (InGa2) 3.72 3.88 4.26 4.02 4.46 0.47", "O 103 (In2Zn2) 3.84 1.58 1.63 1.41 1.83 0.47", "Zn 70 (4 O) 3.86 31.4 30.7 31.2 31.0 0.35", "O 91 (In2GaZn) 3.96 3.88 3.85 3.71 3.92 0.89"]}, "run_times": ["r²SCAN ground state, with core levels and field gradients, in VASP, 2 runs (171 to 172 atoms): 772 to 818 s each on 16 vCPUs (AMD EPYC).", "LAK ground state, with core levels and field gradients, in VASP (172 atoms): 824 s on 16 vCPUs (Intel Xeon).", "HSE06 ground state, with core levels and field gradients, in VASP (172 atoms): 2,539 s on 16 vCPUs (Intel Xeon)."]}